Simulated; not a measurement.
{"formula": "Na2HPO4·H2O", "space_group": "P-1", "property": "lattice thermal conductivity", "of": {"temperature_K": 300}, "method": {"name": "the phonons' Boltzmann equation with three-phonon, four-phonon and isotope scattering, and wave-like tunnelling between branches, on forces from r²SCAN", "program": "The DFT code, and phono3py 4.13, with our own scripts for the force constants, the four-phonon rates and the isotopes' scattering", "known_error": "In our test of r²SCAN near 300 K on 7 crystals with such strongly damped phonons, it was typically a factor of 1.4 from the measured value, and mostly too low. None of those was a metal or a magnet, or held hydrogen. Our first tests had four-phonon rates from the quartic constants alone. With this record's method, on r²SCAN's or r²SCAN+rVV10's forces from the DFT code, 68 crystals' conductivities near 300 K lay a median of 12% above their measured values, and missed them by a factor of 1.3 on average. Most of those have no molecular ion."}, "notes": ["The crystal is taken as perfectly ordered, and any mixing of its elements on one kind of site, as in a solid solution, would usually lower the conductivity, and greatly if their masses differ widely.", "The conductivity is a mean over directions, for the perfect lattice as it is at 0 K, whether or not that survives to this temperature.", "The force constants were fitted to the forces in 142 randomly displaced supercells, with Born charges found by perturbation theory with r²SCAN.", "The strongest bonds set the cubic forces' share, which says little of a loosely held atom.", "The carriers' medians are weighted by the heat that each mode carries, and that of the free path needn't be the product of the other two. These medians follow whichever modes still carry the heat, so more scattering can raise them.", "Branches are counted from the lowest at each wavevector.", "The phonons' mesh has 315 wavevectors, and a listed mode's share of the heat is that of all its equivalent wavevectors together. The modes nearest Γ also stand for the longer waves that the mesh misses, so their shares, and those of the lowest frequencies, depend on the mesh.", "Tunnelling between branches is in the conductivity, and is left out of the shares of the heat and of the medians.", "Hydrogen's zero-point motion is large, and its effect on the force constants is left out. In our test, r²SCAN gave LiH 1.5 times its measured conductivity, and NaH 3 times a pressed pellet's.", "An element's sites are numbered in the order in which the structure lists them.", "Wavevectors q are in the reciprocal axes of the conventional cell.", "The remaining notes are on the crystal's structure and ground state.", "The gap in r²SCAN is typically 20 to 30% too narrow, by our tests."], "caution": "Some of these results are doubtful; see the notes after them.", "structure": {"cell": {"a": 5.547, "b": 5.689, "c": 7.894, "alpha": 103.38, "beta": 107.89, "gamma": 102.33}, "sites": [["Na", "2i", 0.0166, 0.1647, 0.2147], ["Na", "2i", 0.2329, 0.7771, 0.4301], ["H", "2i", 0.2505, 0.3623, 0.9437], ["H", "2i", 0.3007, 0.7829, 0.1156], ["H", "2i", 0.4454, 0.0719, 0.1589], ["P", "2i", 0.3695, 0.4151, 0.7057], ["O", "2i", 0.2048, 0.2682, 0.8084], ["O", "2i", 0.2715, 0.9414, 0.0992], ["O", "2i", 0.2707, 0.6413, 0.6883], ["O", "2i", 0.3038, 0.2142, 0.5203], ["O", "2i", 0.3323, 0.5058, 0.1715]], "relaxed_in": "r²SCAN", "starting_structure": "a calculated one from the Materials Project"}, "values": {"conductivity_W_per_m_K": 1.8, "conductivity_by_axis_W_per_m_K": {"a": 1.6, "b": 2.0, "c": 1.8}, "principal_conductivities_W_per_m_K": [1.3, 1.8, 2.3], "isotopically_pure_conductivity_W_per_m_K": 1.8, "conductivity_in_100_nm_grains_W_per_m_K": 1.6, "conductivity_by_axis_within_one_100_nm_grain_W_per_m_K": {"a": 1.4, "b": 1.8, "c": 1.6}, "frequency_below_which_heat_is_carried_in_100_nm_grains_cm-1": {"50%": 66, "90%": 178}, "percent_of_heat_by_the_lowest_three_branches_in_100_nm_grains": 66, "lattice_thermal_diffusivity_mm2_per_s": 0.74, "isochoric_heat_capacity_MJ_per_m3_K": 2.46, "heat_carriers": {"median_free_path_nm": 8.3, "median_speed_km_per_s": 2.6, "median_lifetime_ps": 2.9, "percent_of_heat_capacity_that_carries_half_the_heat": 0.92}, "frequency_below_which_heat_is_carried_cm-1": {"50%": 60, "90%": 167}, "percent_of_heat_by_frequency_cm-1": {"0 to 25": 6, "25 to 50": 26, "50 to 75": 30, "75 to 100": 12, "100 to 125": 7, "125 to 150": 6, "150 to 175": 4, "175 to 200": 3, "200 to 225": 2, "over 225": 4}, "percent_of_heat_by_branch": {"1": 23, "2": 24, "3": 23, "4": 4, "5": 4, "6": 2, "7 to 66": 20}, "modes_that_carry_the_most_heat": [{"branch": 3, "at": "q = (1/9, 0, −1/5)", "equivalent_wavevectors": 2, "frequency_cm-1": 51, "speed_km_per_s": 5.3, "lifetime_ps": 5.7, "percent_of_heat": 2.7}, {"branch": 3, "at": "q = (0, 1/7, 0)", "equivalent_wavevectors": 2, "frequency_cm-1": 52, "speed_km_per_s": 5.6, "lifetime_ps": 5.1, "percent_of_heat": 2.7}, {"branch": 3, "at": "q = (1/9, −1/7, 0)", "equivalent_wavevectors": 2, "frequency_cm-1": 60, "speed_km_per_s": 5.8, "lifetime_ps": 4.9, "percent_of_heat": 2.6}, {"branch": 1, "at": "q = (0, 0, 1/5)", "equivalent_wavevectors": 2, "frequency_cm-1": 23, "speed_km_per_s": 2.5, "lifetime_ps": 24, "percent_of_heat": 2.5}, {"branch": 3, "at": "q = (0, 1/7, −1/5)", "equivalent_wavevectors": 2, "frequency_cm-1": 55, "speed_km_per_s": 5.1, "lifetime_ps": 5.5, "percent_of_heat": 2.5}, {"branch": 3, "at": "q = (1/9, 0, 0)", "equivalent_wavevectors": 2, "frequency_cm-1": 38, "speed_km_per_s": 5.0, "lifetime_ps": 7.0, "percent_of_heat": 2.4}, {"branch": 2, "at": "q = (0, 0, 1/5)", "equivalent_wavevectors": 2, "frequency_cm-1": 28, "speed_km_per_s": 2.9, "lifetime_ps": 14, "percent_of_heat": 2.1}, {"branch": 1, "at": "q = (1/9, −1/7, 0)", "equivalent_wavevectors": 2, "frequency_cm-1": 29, "speed_km_per_s": 3.0, "lifetime_ps": 14, "percent_of_heat": 2.0}], "heat_capacity_weighted_anharmonic_linewidth_percent_of_frequency": 4.6, "cubic_forces_at_classical_thermal_displacements_percent_of_harmonic": 17, "four_phonon_percent_of_heat_carrying_phonons_scattering": 14, "tunnelling_percent_of_conductivity": 28}, "ground_state": {"method": "r²SCAN", "program": "dft", "energy_above_hull_meV_per_atom": 0, "magnetic_order": "none"}, "notes_on_the_results": {"notes": ["The isotopes' scattering is by Tamura's formula, with each atom's density of modes from our own sum over 15,151 wavevectors, in place of phono3py's widths.", "The four-phonon rates are our own sum of the golden rule. Beside the quartic constants, their amplitude has the cubic ones in second order, which cancel much of the quartic term where stiff bonds swing.", "Resonances, which the three-phonon rates already count, are subtracted from the four-phonon ones, and a rate that then falls below zero is set to zero.", "The direction of the lowest principal value lies 35° from the normal to b and c.", "The conductivity would be 14% higher without four-phonon scattering, and unchanged in the relaxation-time approximation.", "Our own correction for the longest sound waves, which phono3py's mesh samples poorly, gives 12% of the conductivity.", "The grains' walls are taken to scatter every phonon. The conductivity in grains includes 0.50 W/(m K) of tunnelling, which was calculated again with the walls' scattering added to the modes' widths. The values by axis within one grain include tunnelling.", "Tunnelling isn't calculated again for the mean values without four-phonon scattering and with one isotope of each element, but is held at 0.50 W/(m K).", "By the fitted force constants, the lowest optical mode at Γ is 84 cm⁻¹, with 56% of its kinetic energy on O (21% on O3 and 19% on O1), 24% on Na (16% on Na2) and 19% on P; and the lowest mode of the waves that double the cell, at q = (0, 0, 1/2), is 52 cm⁻¹, with 46% of its kinetic energy on O (13% on O4 and 12% on O3), 34% on Na (20% on Na2 and 14% on Na1) and 19% on P. A mode can be low because its atoms are heavy, so these shares needn't show which atom is held most loosely.", "At 300 K its phonons are strongly damped. Heat then also shifts their frequencies, which is left out, and can change the value by a third or more.", "A separate calculation of its harmonic spectrum, by frozen waves, found no imaginary mode at its own wavevectors."]}, "run_times": {"this_property": ["Drawing of randomly displaced supercells: 4 s on 4 vCPUs (AMD EPYC).", "r²SCAN single point, 132 runs: from 5 s (88 atoms, 4 k-points) to 15 s (110 atoms, 2×2×2 k-mesh) on 16 vCPUs (AMD EPYC), summing to 20 min.", "r²SCAN single point, 14 runs (66 atoms): from 10 s (4 k-points) to 19 s (6 k-points) on 4 vCPUs (AMD EPYC), summing to 3.6 min.", "r²SCAN DFPT permittivity and Born charges with their ground state (22 atoms, 48 k-points, further k-points of its own for the field's response): 14 s on 16 vCPUs (AMD EPYC).", "phono3py and our own script, phonon Boltzmann transport with three-phonon scattering and randomly sampled four-phonon processes, after a fit of force constants to given forces (22 atoms, 315 three-phonon q-points): 32 min on 16 vCPUs (AMD EPYC).", "Together these used 14 vCPU-hours."]}}